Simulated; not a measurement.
{"formula": "TlBiCu2Cl6", "space_group": "R-3", "property": "effective masses", "method": {"name": "r²SCAN+rVV10 without spin–orbit coupling or phonons, as the bare bands' conductivity masses, averaged over each edge's carriers at 300 K", "program": "The DFT code and BoltzTraP2 26.3.1"}, "notes": ["A carrier's mass is the harmonic mean over directions.", "The distance to the next band is the least at one k-point, among the states within 0.1 eV of the edge.", "Spin–orbit coupling on its heavy atoms can change the masses markedly.", "Coordinates of k are in the reciprocal axes of the conventional cell.", "The remaining notes are on the crystal's structure and ground state.", "r²SCAN binds monovalent Cu in halides too weakly against divalent Cu and the metal, by 0.3 to 0.5 eV for each Cu atom in our tests against measurement. So it makes the real CuCl, CuBr and CuI unstable, and halides with less Cu too stable.", "r²SCAN+rVV10 puts Cu's and Ag's filled d levels too high, so such a compound's gap is typically 1 to 2 eV too narrow, and can close.", "With spin–orbit coupling a gap in r²SCAN+rVV10 is usually too narrow, so it needn't be nearer the real one than the gap without."], "caution": "Some of these results are doubtful; see the notes after them.", "values": {"electron_mass_mₑ": 0.71, "electron_masses_by_direction_mₑ": {"in the ab plane": 0.55, "along c": 1.7}, "electron_density_of_states_mass_mₑ": 0.78, "effective_density_of_conduction_states_at_300_K_per_cm3": 1.7e+19, "conduction_bottom_at": "Γ", "distance_to_the_next_conduction_band_eV": 0.37, "hole_mass_mₑ": 7.7, "hole_masses_by_direction_mₑ": {"in the ab plane": 6.5, "along c": 13}, "hole_density_of_states_mass_mₑ": 13, "effective_density_of_valence_states_at_300_K_per_cm3": 1.2e+21, "valence_top_at": "zone-boundary point k = (0, 0.5, 1)", "distance_to_the_next_valence_band_eV": 0.0}, "structure": {"cell": {"a": 7.038, "c": 19.577}, "sites": [["Tl", "3a", 0, 0, 0], ["Bi", "3b", 0, 0, 0.5], ["Cu", "6c", 0, 0, 0.24], ["Cl", "18f", 0.0039, 0.3715, 0.912]], "relaxed_in": "r²SCAN+rVV10", "starting_structure": "a calculated one from the Alexandria database"}, "ground_state": {"method": "r²SCAN+rVV10", "program": "dft", "energy_above_hull_meV_per_atom": 68, "magnetic_order": "none"}, "notes_on_the_results": {"on_the_method": {"known_error": "We have no test on bands as narrow as its holes', whose masses depend strongly on the functional, and whose real carriers often hop as small polarons."}}, "run_times": {"this_property": ["r²SCAN+rVV10 single point with band energies (10 atoms, 50 k-points, bands at 40 k-points): 8 s on 4 vCPUs (AMD EPYC).", "r²SCAN+rVV10 single point with band energies, 4 runs (10 atoms, 50 k-points): from 8 s (bands at 268 k-points) to 24 s (bands at 276 k-points) on 16 vCPUs, summing to 58 s.", "BoltzTraP2, band interpolation and Boltzmann transport (10 atoms, 6 bands, 556 irreducible k-points): 6 s on 4 vCPUs (Intel Xeon).", "Together these used 16 vCPU-minutes."]}}